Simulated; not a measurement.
{"title": "SiH₄(g) → SiH₃* + H*, at two top atoms that face each other across a trough (bare In and bare N) on InN(10-10)", "sort": "dissociative adsorption", "process": "epitaxy on InN from the vapour, or its doping, pretreatment or contamination", "equation": "SiH₄(g) → SiH₃* + H*", "surface": "InN(10-10): the unreconstructed m-plane. It is clean. The site is two top atoms that face each other across a trough (In and N), which are bare. In the equation, * marks a group on the surface.", "molecules": ["silane"], "series": [{"series": "dissociative adsorption, as the crystal changes (reaction: SiH₄(g) → SiH₃* + H*; face: (10-10); cover of the other sites: none; site: two top atoms that face each other across a trough)", "what_changes": "the crystal", "here": "InN, at two top atoms that face each other across a trough (bare In and bare N)"}, {"series": "dissociative adsorption, as the site changes (reaction: SiH₄(g) → SiH₃* + H*; crystal: InN; face: (10-10); cover of the other sites: none)", "what_changes": "the site", "here": "at two top atoms that face each other across a trough (bare In and bare N)"}, {"series": "dissociative adsorption, as the reaction changes (crystal: InN; face: (10-10); cover of the other sites: none; at two top atoms that face each other across a trough (bare In and bare N))", "what_changes": "the reaction", "here": "SiH₄(g) → SiH₃* + H*"}], "method": {"slab": "The slab has 6 atomic layers, and was built at the bulk's r²SCAN+rVV10 lattice constants. Its lowest two layers are held, as is the underside's ending of H. The top's reconstruction and cover were chosen, and weren't tested against others. For this record DFT relaxed all but the 48 held atoms of the slab's 112 (In₄₈N₄₈H₁₆), in a periodic cell of 14.15 by 11.41 Å at 90° (1.61 nm²) that is 27.5 Å high.", "dft": "Plane-wave PAW DFT in our DFT code, with a cutoff of 510 eV (around which the plane waves fade out), a 2×2 mesh of k-points shifted from Γ by 0.5 and 0.5 of a step, Gaussian smearing of 0.02 eV and a dipole correction. Each gas is one molecule in a box, at the same cutoff. Structures were converged on r²SCAN+rVV10's own forces, to 0.03 eV/Å unless a doubt says otherwise, by our optimiser, in which a learned potential only chooses the next point. Each energy is then a single point with a search for lower electronic states, magnetic ones included. The values in HSE06-D3(BJ), rev-vdW-DF2 and RPBE are such single points on r²SCAN+rVV10's structures, and not those methods' own minima or saddles. RPBE has no dispersion term, so can put a state that dispersion binds, as it does a large adsorbed molecule, far too high.", "search": "Paths were searched with the potential PET-MAD (PET-MAD-S 1.6, learned from r²SCAN without spin), with D3(BJ) added. From 2 choices of reacting atoms it relaxed 110 poses with the bonds half made, tried to climb from 5 of them to saddles, and drove the bonds from 10 other starts, and found 10 paths, repeats included. The choices were of these sorts: SiH₃ goes to the In atom and H to the N atom; SiH₃ goes to the N atom and H to the In atom. 3 of the lowest paths were then tried in DFT. The record gives one that runs downhill from the gas if there is one, and otherwise the lowest, preferring those without side reactions. Each saddle has a negative curvature in DFT, and was followed down on both sides. A lower path, or another reaction altogether, may exist. Any barrier between the gas and the path's start wasn't searched for in DFT.", "zero_point_terms": "They are harmonic, from the vibrations of 13 atoms at and around the reacting bonds, with all the others held. Each is for r²SCAN+rVV10's own states, and needn't suit a method whose value is between others.", "warnings": "The optimiser's points go through the program's interface for dynamics, which can warn of a trajectory's energy whenever the search jumps to an unrelated structure. A real change of electronic state at a given structure shows against its single point, and is then listed as a doubt."}, "known_errors": ["This sort of step missed our check against measurements. Against 3 measured activation energies of hydrides' and HCl's sticking on Si(001) and Ge(001), with zero-point terms added and the lowest of our mechanisms for each, r²SCAN+rVV10 was off by 0.33 eV on average (98% of their mean size), and too low in each. On the same structures the error was 0.26 eV (77%) in HSE06-D3(BJ), 0.21 eV (62%) in rev-vdW-DF2, 0.19 eV (57%) in RPBE. An apparent activation energy of sticking is only a rough measure of the saddle's energy from the gas.", "In 94 random steps of this kind, a second search with two to four times the tries found a path more than 0.1 eV lower, or one with no barrier, in 6, where barriers averaged 1.0 eV. Six slower ones hadn't ended, and neither search can find a mechanism that wasn't among its routes.", "On our structures, mostly of non-metals, VASP's single points repeated 133 of r²SCAN+rVV10's barriers to 0.008 eV on average (1% of their mean size), and 159 reaction energies to 0.012 eV (1%). A finer k-mesh moved such values by under 0.01 eV on average (under 1%), and by 0.17 eV at most.", "Energies are electronic ones, extrapolated to no smearing, with no zero-point, thermal or entropy terms and no spin–orbit coupling. They hold for this slab and coverage, and the slab's size wasn't varied for this case."], "doubts": ["Some of these results are doubtful; see the notes after them."], "reacting_bonds": {"site_and_mechanism": "SiH₃ goes to the In atom and H to the N atom", "bonds_to_form": ["Si113–In2", "H114–N14"], "bonds_to_break": ["Si113–H114"]}, "outcome": "One saddle was found on the path.", "values": [{"quantity": "barrier", "definition": "The energy of the saddle less that of the adsorbed complex. The path itself starts 0.06 eV above the latter, and no barrier between those two was calculated.", "eV": {"r²SCAN+rVV10": 0.46, "HSE06-D3(BJ)": 0.45, "rev-vdW-DF2": 0.46, "RPBE": 0.52}, "agreement": "The slab's 3 methods with dispersion span 0.01 eV, or 2% of r²SCAN+rVV10's value.", "zero_point_term_to_add_eV": {"r²SCAN+rVV10": -0.11}}, {"quantity": "saddle's energy from the gas", "definition": "The energy of the saddle less that of the reactants apart. It's negative where the saddle lies below the gas's level.", "eV": {"r²SCAN+rVV10": -0.01, "HSE06-D3(BJ)": -0.11, "rev-vdW-DF2": 0.08, "RPBE": 0.59}, "agreement": "The slab's 3 methods with dispersion disagree on the sign, and span 0.19 eV.", "zero_point_term_to_add_eV": {"r²SCAN+rVV10": -0.07}}, {"quantity": "reverse barrier, with further reactions", "definition": "The energy of the saddle less that of the path's end. It isn't that of the equation as written, since other bonds have changed too (in the path's end, In2–H117 formed).", "eV": {"r²SCAN+rVV10": 1.01, "HSE06-D3(BJ)": 1.09, "rev-vdW-DF2": 0.96, "RPBE": 0.99}, "agreement": "The slab's 3 methods with dispersion span 0.13 eV, or 13% of r²SCAN+rVV10's value.", "zero_point_term_to_add_eV": {"r²SCAN+rVV10": -0.14}}, {"quantity": "largest rise", "definition": "Each method's own largest rise from one state to a later one, between the reactants and the products, among the states that it calculated. In r²SCAN+rVV10 it's from the adsorbed complex to the saddle.", "eV": {"r²SCAN+rVV10": 0.46, "HSE06-D3(BJ)": 0.45, "rev-vdW-DF2": 0.46, "RPBE": 0.59}, "agreement": "The slab's 3 methods with dispersion span 0.01 eV, or 2% of r²SCAN+rVV10's value.", "zero_point_term_to_add_eV": {"r²SCAN+rVV10": -0.11}}, {"quantity": "adsorption energy", "definition": "The energy of the adsorbed complex less that of the reactants apart. It's negative where the gas binds, before it reacts. Only places near the reacting sites were searched.", "eV": {"r²SCAN+rVV10": -0.47, "HSE06-D3(BJ)": -0.56, "rev-vdW-DF2": -0.37, "RPBE": 0.07}, "agreement": "The slab's 3 methods with dispersion agree on the sign, and span 0.19 eV, or 40% of r²SCAN+rVV10's value. RPBE, without dispersion, has the opposite sign to r²SCAN+rVV10.", "zero_point_term_to_add_eV": {"r²SCAN+rVV10": 0.04}}, {"quantity": "reaction energy, with further reactions", "definition": "The energy of the path's end less that of the reactants apart. It's negative where the step releases energy. The product is the minimum in which this path ends, and may not be the lowest. It isn't that of the equation as written, since other bonds have changed too (in the path's end, In2–H117 formed).", "eV": {"r²SCAN+rVV10": -1.02, "HSE06-D3(BJ)": -1.2, "rev-vdW-DF2": -0.87, "RPBE": -0.41}, "agreement": "The slab's 3 methods with dispersion agree on the sign, and span 0.33 eV, or 32% of r²SCAN+rVV10's value. RPBE, without dispersion, has the same sign as r²SCAN+rVV10.", "zero_point_term_to_add_eV": {"r²SCAN+rVV10": 0.07}}, {"quantity": "reaction energy to the lowest product found", "definition": "The same equation's energy, to the lowest product of a separate search over sites and conformers, which a learned potential proposed and DFT relaxed. No path to that product was calculated. This case's series take this value. Its route or site, before it relaxed: SiH₃ goes to the N atom and H to the In atom. In it In2 is bonded to H114, N6, N22 and N23; N14 is bonded to Si113, In10, In19 and In18; Si113 is bonded to H115, H117, H116 and N14; H114 is bonded to In2.", "eV": {"r²SCAN+rVV10": -2.06, "HSE06-D3(BJ)": -2.21, "rev-vdW-DF2": -1.75, "RPBE": -1.18}, "agreement": "The slab's 3 methods with dispersion agree on the sign, and span 0.46 eV, or 22% of r²SCAN+rVV10's value. RPBE, without dispersion, has the same sign as r²SCAN+rVV10."}], "rate_constants": {"about": "log₁₀ of rates in s⁻¹ over one saddle at one site, by harmonic transition-state theory. Each takes its method's energies, and r²SCAN+rVV10's quantum vibrations of the atoms that the zero-point terms cover, with those under 50 cm⁻¹ raised to that. The spread is that of the methods with dispersion. It isn't the whole error, since tunnelling, other paths, anharmonic motion and the other atoms' entropy are left out. None is given where a barrier is too low for the theory, or from a molecule that the method binds by under 3kT. They haven't been checked against measurements, and aren't rates of growth or etching.", "tables": [{"of": "From the gas over the saddle. It's for a free site and an ideal gas at 1 Torr, and holds while adsorbed molecules mostly desorb again. None is given where they would mostly fill the site.", "rates": [{"celsius": 400, "log10_per_second": {"r²SCAN+rVV10": 3.4, "HSE06-D3(BJ)": 4.2, "rev-vdW-DF2": 2.7, "RPBE": -1.0}, "spread_in_decades": 1.5}, {"celsius": 550, "log10_per_second": {"r²SCAN+rVV10": 3.4, "HSE06-D3(BJ)": 4.1, "rev-vdW-DF2": 2.9, "RPBE": -0.2}, "spread_in_decades": 1.2}, {"celsius": 700, "log10_per_second": {"r²SCAN+rVV10": 3.5, "HSE06-D3(BJ)": 4.0, "rev-vdW-DF2": 3.0, "RPBE": 0.4}, "spread_in_decades": 1.0}]}, {"of": "From the adsorbed complex over the saddle. The molecule can desorb instead, so this doesn't rank gases by how readily they react.", "rates": [{"celsius": 400, "log10_per_second": {"r²SCAN+rVV10": 9.7, "HSE06-D3(BJ)": 9.7, "rev-vdW-DF2": 9.7, "RPBE": null}, "spread_in_decades": 0.0}, {"celsius": 550, "log10_per_second": {"r²SCAN+rVV10": 10.2, "HSE06-D3(BJ)": 10.2, "rev-vdW-DF2": 10.2, "RPBE": null}, "spread_in_decades": 0.0}, {"celsius": 700, "log10_per_second": {"r²SCAN+rVV10": 10.5, "HSE06-D3(BJ)": 10.6, "rev-vdW-DF2": 10.6, "RPBE": null}, "spread_in_decades": 0.1}]}]}, "notes": ["In the potential, 4 of the 10 paths that were found reached the product with no saddle."], "states": {"about": "All of these are r²SCAN+rVV10's, unless a key names another method. An atom's number is its place in the cell, and a bonded neighbour is any atom within about 1.3 times the sum of the covalent radii, which at a saddle can be a mere contact. Energies count from the surface before the step, with any arriving gas far away. An imaginary wavenumber is from DFT's curvature along a direction that the optimiser's model gave, so its size is a lower limit. Stiff vibrations are the harmonic ones above 1300 cm⁻¹, of the atoms around the reacting bonds alone. A slab's gap and edges are those of the whole thin slab at its k-points, surface states and underside included, so they aren't the material's own. Those points omit Γ, so they can overstate even the slab's gap, and serve only to compare states. Where a molecule has no bound empty level, its LUMO is a state of its box. The dipole is the whole cell's, and is positive where its positive end is on top.", "in_order": [{"state": "the surface before the step", "is": "a minimum", "bonded_neighbours_Å": {"In2": "N6 2.04, N23 2.12, N22 2.12", "N14": "In10 2.04, In18 2.11, In19 2.11"}, "bader_charges_e": {"In2": 1.42, "N14": -1.45}, "gap_eV": {"r²SCAN+rVV10": 1.18, "HSE06-D3(BJ)": 1.79}, "band_edges_from_the_vacuum_eV": {"r²SCAN+rVV10": {"highest_filled": -5.41, "lowest_empty": -4.24}, "HSE06-D3(BJ)": {"highest_filled": -5.73, "lowest_empty": -3.94}}, "dipole_e_Å": 0.52}, {"state": "the arriving gas", "is": "a molecule of SiH₄", "lengths_Å": {"Si113–H114": 1.48}, "stiff_vibrations_per_cm": [2237, 2242, 2243, 2244], "bonded_neighbours_Å": {"Si113": "H116 1.48, H115 1.48, H114 1.48, H117 1.48", "H114": "Si113 1.48"}, "bader_charges_e": {"Si113": 2.77, "H114": -0.69}, "homo_lumo_gap_eV": {"r²SCAN+rVV10": 8.81, "HSE06-D3(BJ)": 9.0}}, {"state": "the adsorbed complex", "is": "a minimum off the path, the lowest that was found with the gas whole, which may lie at another site", "energy_eV": -0.47, "lengths_Å": {"Si113–H114": 1.51, "H114–In2": 2.18, "Si113–In2": 3.56}, "stiff_vibrations_per_cm": [2055, 2189, 2242, 2281], "bonded_neighbours_Å": {"In2": "N6 2.05, N22 2.13, N23 2.13, H114 2.18", "Si113": "H116 1.47, H117 1.48, H115 1.49, H114 1.51", "H114": "Si113 1.51, In2 2.18"}, "bader_charges_e": {"In2": 1.47, "Si113": 2.76, "H114": -0.7, "sum over the atoms from the gas": 0.01}, "gap_eV": {"r²SCAN+rVV10": 1.18, "HSE06-D3(BJ)": 1.8}, "dipole_e_Å": 0.61, "other_bonds_since_the_reactants": "In2–H114 formed"}, {"state": "the path's start", "is": "a minimum", "energy_eV": -0.41, "lengths_Å": {"Si113–In2": 3.7, "H114–N14": 3.18, "Si113–H114": 1.47}}, {"state": "the saddle", "is": "a saddle", "energy_eV": -0.01, "lengths_Å": {"Si113–In2": 3.18, "H114–N14": 1.49, "Si113–H114": 1.69}, "angles_deg": {"H114–Si113–In2": 81, "Si113–H114–N14": 161}, "imaginary_wavenumber_per_cm": 981, "stiff_vibrations_per_cm": [1868, 2056, 2173], "bonded_neighbours_Å": {"In2": "N6 2.05, N23 2.14, N22 2.15, H117 2.09, Si113 3.18", "N14": "In10 2.07, In19 2.15, In18 2.15", "Si113": "H116 1.49, H115 1.51, H117 1.55, H114 1.69, In2 3.18", "H114": "Si113 1.69"}, "bader_charges_e": {"In2": 1.48, "N14": -1.41, "Si113": 2.08, "H114": -0.1, "sum over the atoms from the gas": -0.06}, "gap_eV": {"r²SCAN+rVV10": 1.06, "HSE06-D3(BJ)": 1.65}, "dipole_e_Å": 0.54, "other_bonds_since_the_reactants": "In2–H117 formed"}, {"state": "the path's end", "is": "a minimum", "energy_eV": -1.02, "lengths_Å": {"Si113–In2": 3.18, "H114–N14": 1.02, "Si113–H114": 3.66}, "stiff_vibrations_per_cm": [1669, 1698, 2054, 3447], "bonded_neighbours_Å": {"In2": "N6 2.07, N22 2.16, N23 2.19, H117 2.08, Si113 3.18", "N14": "H114 1.02, In10 2.12, In19 2.19, In18 2.20", "Si113": "H116 1.52, H115 1.59, H117 1.60, In2 3.18", "H114": "N14 1.02"}, "bader_charges_e": {"In2": 1.46, "N14": -1.4, "Si113": 1.48, "H114": 0.36, "sum over the atoms from the gas": -0.11}, "gap_eV": {"r²SCAN+rVV10": 0.91, "HSE06-D3(BJ)": 1.48}, "dipole_e_Å": 0.45, "other_bonds_since_the_reactants": "In1–H115 and In2–H117 formed"}]}, "structures": {"about": "Positions in Å of the reacting groups and the atoms that hold them, with the vacuum along +z. The slab is periodic in its plane, so two bonded atoms may be printed a cell apart. The minima and saddles are r²SCAN+rVV10's.", "the path's start": "In1 1.78 2.99 14.57; In2 5.30 2.99 14.57; N6 5.30 5.02 14.83; In10 5.30 -2.70 14.54; N14 5.30 -0.68 14.83; In18 3.54 -0.04 13.86; In19 7.07 -0.04 13.89; N22 3.54 2.12 13.76; N23 7.07 2.12 13.79; Si113 3.54 1.51 17.47; H114 3.54 0.05 17.38; H115 2.34 2.07 16.76; H116 3.53 2.03 18.86; H117 4.73 2.08 16.77", "the saddle": "In1 1.80 2.97 14.60; In2 5.30 3.03 14.67; N6 5.31 5.07 14.81; In10 5.30 -2.76 14.52; N14 5.28 -0.72 14.85; In18 3.52 -0.03 13.82; In19 7.07 -0.03 13.89; N22 3.57 2.12 13.78; N23 7.05 2.13 13.81; Si113 4.33 1.23 17.11; H114 4.87 0.01 16.08; H115 2.96 1.80 16.85; H116 4.54 1.30 18.58; H117 5.17 2.46 16.67", "the path's end": "In1 1.84 2.94 14.77; In2 5.23 2.99 14.78; N6 5.31 5.07 14.79; In10 5.30 -2.89 14.51; N14 5.30 -0.79 14.76; In18 3.48 0.01 13.82; In19 7.12 0.00 13.84; N22 3.56 2.14 13.72; N23 7.01 2.14 13.85; Si113 3.66 2.29 17.46; H114 5.28 -0.51 15.75; H115 2.44 1.98 16.49; H116 3.78 3.74 17.02; H117 4.78 1.81 16.43"}, "notes_on_the_results": {"doubts": ["At the path's end one of a fragment's own H atoms bridges to its site. The equation's product has no such bridge, and the way on to it wasn't calculated.", "By the path's end, In2–H117 formed too. The equation doesn't show that, and the energies include it.", "Another proposed path, which might be lower, came to nothing in DFT. It reacted in another way first."]}, "run_times": ["relaxations with the learned potential PET-MAD and D3(BJ) (112 atoms): 45 s on 8 vCPUs (AMD EPYC).", "search for the step's paths with the learned potential PET-MAD and D3(BJ) (117 atoms): 1,216 s on 16 vCPUs (Intel Xeon).", "r²SCAN+rVV10 relaxation in our DFT code, with the learned potential PET-MAD choosing the steps, 6 runs (112 to 117 atoms): 90 to 206 s each on 16 vCPUs (AMD EPYC, Intel Xeon).", "r²SCAN+rVV10 single point in our DFT code, with a search for lower electronic states, 9 runs (112 to 117 atoms): 135 to 470 s each on 16 vCPUs (AMD EPYC, AMD EPYC 9755, Intel Xeon, Intel Xeon 6975P-C).", "r²SCAN+rVV10 relaxation of a molecule in our DFT code, with the learned potential PET-MAD choosing the steps (5 atoms): 19 s on 8 vCPUs (AMD EPYC).", "r²SCAN+rVV10 single point of a molecule in our DFT code, with a search for lower electronic states (5 atoms): 20 s on 8 vCPUs (AMD EPYC).", "r²SCAN+rVV10 search for saddles and their ends in our DFT code, with the learned potential PET-MAD choosing the steps (117 atoms): 5,436 s on 16 vCPUs (Intel Xeon).", "rev-vdW-DF2 single point of a molecule in our DFT code, with a search for lower electronic states (5 atoms): 10 s on 8 vCPUs (AMD EPYC).", "RPBE single point of a molecule in our DFT code, with a search for lower electronic states (5 atoms): 6 s on 8 vCPUs (AMD EPYC).", "HSE06-D3(BJ) single point of a molecule in our DFT code, with a search for lower electronic states (5 atoms): 15 s on 8 vCPUs (AMD EPYC).", "rev-vdW-DF2 single point in our DFT code, with a search for lower electronic states, 2 runs (112 to 117 atoms): 104 to 227 s each on 16 vCPUs (AMD EPYC).", "RPBE single point in our DFT code, with a search for lower electronic states, 2 runs (112 to 117 atoms): 97 to 294 s each on 16 vCPUs (AMD EPYC, AMD EPYC 9755).", "HSE06-D3(BJ) single point in our DFT code, with a search for lower electronic states, 2 runs (112 to 117 atoms): 27 to 28 s each on one H100.", "rev-vdW-DF2 single points on 3 structures in our DFT code, with a search for lower electronic states (117 atoms): 407 s on 16 vCPUs (AMD EPYC).", "RPBE single points on 3 structures in our DFT code, with a search for lower electronic states (117 atoms): 463 s on 16 vCPUs (AMD EPYC).", "HSE06-D3(BJ) single points on 3 structures in our DFT code, with a search for lower electronic states (117 atoms): 83 s on one H100.", "r²SCAN+rVV10 force constants by finite differences in our DFT code, 4 runs (112 to 117 atoms): 1,316 to 3,218 s each on 16 vCPUs (AMD EPYC, Intel Xeon).", "r²SCAN+rVV10 force constants by finite differences in our DFT code (5 atoms): 48 s on 8 vCPUs (AMD EPYC).", "search for the lowest product with the learned potential PET-MAD and D3(BJ) (117 atoms): 295 s on 16 vCPUs (AMD EPYC)."]}